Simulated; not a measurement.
{"formula": "Cu2GeS3", "space_group": "Cc", "property": "point defect", "of": {"defect": "Cu vacancy", "site": ["Cu", "4a", 0, 0.0848, 0]}, "method": {"name": "r²SCAN supercell at one k-point, searched from several starting structures in PBEsol, corrected for its size, and set against HSE06's band edges", "program": "VASP 6.6.1, with our DFT code for the band edges and the permittivity, and pydefect 0.10.1 for the correction", "known_error": "This sort of defect wasn't checked systematically, but donors' levels deeper than 0.1 eV were 0.4 eV from measured ones on average, and anion vacancies' 0.6 eV; formation energies were 0.5 eV off for Schottky and Frenkel pairs, nearly all in halides, and a like calculation of neutral oxygen vacancies was 0.8 eV off."}, "notes": ["The remaining notes are on the crystal's structure and ground state.", "r²SCAN puts Cu's and Ag's filled d levels too high, so such a compound's gap is typically 0.6 to 1.1 eV too narrow, and can close."], "structure": {"cell": {"a": 6.423, "b": 11.211, "c": 6.443, "beta": 109.05}, "sites": [["Cu", "4a", 0, 0.0848, 0], ["Cu", "4a", 0.0043, 0.2521, 0.4993], ["Ge", "4a", 0.02, 0.4126, 0.0186], ["S", "4a", 0.3796, 0.0824, 0.1328], ["S", "4a", 0.3807, 0.2471, 0.6259], ["S", "4a", 0.384, 0.4155, 0.1243]], "relaxed_in": "r²SCAN", "starting_structure": "a calculated one from the Materials Project"}, "values": {"host_band_gap_eV": 1.19, "stable_charges": [0, -1], "transition_levels": [{"charges": "0/-1", "above_valence_band_eV": 0.06, "below_conduction_band_eV": 1.14, "kind": "shallow acceptor"}], "formation_energy_with_fermi_level_at_valence_band_top_eV": {"0": 0.81, "-1": 0.87}, "formation_energy_with_fermi_level_in_mid_gap_eV": 0.27, "growth_for_these_energies": {"favours_the_defect": "most", "chemical_potentials_from_elements_at_0_K_eV": {"Cu": -0.35}, "in_equilibrium_with": ["the phases into which the crystal would decompose, in its place", "solid GeS₂ from the Materials Project", "solid Cu₅Ge₂S₇ (structure by analogy)"]}}, "ground_state": {"method": "r²SCAN", "program": "our DFT code", "energy_above_hull_meV_per_atom": 9, "magnetic_order": "none"}, "notes_on_the_results": {"notes": ["Charges from +1 to −1 were calculated, in a supercell of 48 atoms whose images lie 9.8 Å apart. There, at one mean-value k-point, away from Γ, VASP relaxed seven defect structures with PBEsol, and then, with r²SCAN, the best at each charge that the defect held. A relaxation stops, often at its first step in the second functional, once it is predicted to gain under 4 meV more in the first or 8 meV in the second, and that gain is counted. One that runs out of steps may have up to 50 meV left. The size correction (after Kumagai and Oba) uses a static permittivity of 10.9 to 13.5 by axis, from our DFT code's perturbation theory with r²SCAN. That functional gives this crystal a direct gap of only 0.43 eV, so the permittivity is a rough one, from a coarse k-mesh that avoids the points of high symmetry. Of two sites it is on the one that is lowest at a charge of −1, by 0.02 eV in PBEsol. Its other charges were started only there, and on another site its levels may differ.", "Aligned by the mean electrostatic potential, HSE06's valence-band top lies 0.62 eV below r²SCAN's, and its conduction-band bottom 0.12 eV above r²SCAN's, whose gap is 0.45 eV with the supercell's settings. Unless it is said below, a deep level stays put while those edges move, so its depth changes by that edge's shift.", "The level (0/−1) is shallow: no deeper state of its hole was found by a search that began in PBEsol, and a hydrogen-like model with a calculated band mass of 0.59 free-electron masses binds it by roughly 0.055 eV.", "At a charge of −1, its 4 nearest S (at first 2.28 to 2.31 Å away) move about 0.05 Å inwards.", "These energies put the crystal 9 meV per atom above its competing phases of other formulas, which is within the functional's error, so it is taken as level with them, which narrows the chemical potentials' range or fixes them.", "With the Fermi level less than 0.33 eV below the conduction-band bottom its energy is below zero, so it would form until it had pushed the Fermi level back."]}, "run_times": {"this_property": ["Our DFT code, r²SCAN single point (12 atoms, 36 k-points): 11 s on 4 vCPUs (AMD EPYC).", "Our DFT code, HSE06 single point with band energies (12 atoms, 80 k-points, bands at 3 k-points): 2.4 min on 16 vCPUs (AMD EPYC).", "Our DFT code, r²SCAN single point with band energies (12 atoms, 100 k-points, bands at 4 k-points): 19 s on 4 vCPUs (AMD EPYC).", "Our DFT code, r²SCAN DFPT permittivity and Born charges with their ground state (12 atoms, 36 k-points): 2.9 min on 16 vCPUs (AMD EPYC).", "Our DFT code, r²SCAN DFPT Γ-point phonons with their ground state (12 atoms, 36 k-points): 16 min on 16 vCPUs (AMD EPYC).", "pydefect, finite-size charge corrections, 6 runs: 2 to 3 s each on 4 vCPUs (AMD EPYC), summing to 17 s.", "Its runs, timed or not, include those on the perfect crystal, and any on an element, but not those behind its hull of competing phases."]}}